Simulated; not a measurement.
{"formula": "Na5Nd4Si4O16F", "space_group": "I-4", "property": "point defect", "of": {"defect": "Mg on Nd's site"}, "method": {"name": "r²SCAN supercell at one k-point, searched from several starting structures in PBEsol, corrected for its size, and set against HSE06's band edges", "program": "VASP 6.6.1, with our DFT code for the band edges and the permittivity, and pydefect 0.10.1 for the correction", "known_error": "Twenty-four acceptors' levels were 0.26 eV from measured ones on average, and mostly too deep, and localised holes were up to 0.8 eV too deep; formation energies were 0.5 eV off for Schottky and Frenkel pairs, nearly all in halides, and a like calculation of neutral oxygen vacancies was 0.8 eV off."}, "notes": ["Charges from +1 to −1 were calculated, in a supercell of 90 atoms whose images lie 11.8 Å apart. There, at one mean-value k-point, away from Γ, VASP relaxed ten defect structures with PBEsol, and then, with r²SCAN, the best at each charge that the defect held. A relaxation stops, often at its first step in the second functional, once it is predicted to gain under 4 meV more in the first or 8 meV in the second, and that gain is counted. One that runs out of steps may have up to 50 meV left. The size correction (after Kumagai and Oba) uses a static permittivity of 10.3 to 16.3 by axis.", "Aligned by the mean electrostatic potential, HSE06's valence-band top lies 0.79 eV below r²SCAN's, and its conduction-band bottom 0.16 eV above r²SCAN's, whose gap is 5.38 eV with the supercell's settings. The 4f electrons of Nd are held in the core, so any band edge, level or trapping that they would bring is left out. Unless it is said below, a deep level stays put while those edges move, so its depth changes by that edge's shift.", "The remaining notes are on the crystal's structure and ground state.", "Nd is calculated as trivalent, with its 4f electrons held in the core, so their moment and levels are left out. Its PAW file is pslibrary's, regenerated with an added f projector that was set by agreement with VASP.", "The gap in r²SCAN is usually too narrow, but the 4f levels that are left out, above all Pr's and Tb's, can really lie inside a wide gap, and make the real one narrower still."], "caution": "Some of these results are doubtful; see the notes after them.", "structure": {"cell": {"a": 11.922, "c": 5.483}, "sites": [["Na", "2a", 0, 0, 0], ["Na", "8g", 0.0887, 0.3944, 0.4849], ["Nd", "8g", 0.1171, 0.8159, 0.4788], ["Si", "8g", 0.1016, 0.2476, 0.9905], ["O", "8g", 0.0362, 0.2155, 0.7396], ["O", "8g", 0.0464, 0.184, 0.2231], ["O", "8g", 0.106, 0.3835, 0.0293], ["O", "8g", 0.2021, 0.7697, 0.0532], ["F", "2b", 0, 0, 0.5]], "relaxed_in": "r²SCAN", "starting_structure": "a calculated one from the Materials Project"}, "values": {"host_band_gap_eV": 6.32, "stable_charges": [0, -1], "further_charges_may_be_stable": true, "transition_levels": [{"charges": "0/-1", "above_valence_band_eV": 1.91, "below_conduction_band_eV": 4.41, "kind": "hole localised at the defect"}], "formation_energy_with_fermi_level_at_valence_band_top_eV": {"0": 1.83, "-1": 3.74}, "formation_energy_with_fermi_level_in_mid_gap_eV": 0.58, "growth_for_these_energies": {"favours_the_defect": "most", "chemical_potentials_from_elements_at_0_K_eV": {"Mg": -4.92, "Nd": -8.0}, "in_equilibrium_with": ["O₂ gas at 1000 K and 1 bar", "solid NaF from the Materials Project", "solid Mg₂SiO₄ from the Materials Project", "solid Na₂SiO₃ from the Materials Project"]}, "unpaired_electrons_outside_4f_shells": {"0": 1, "-1": 0}, "capture_of_a_carrier": {"charge_before": 0, "captures": "electron", "zero_phonon_line_eV": 4.41, "relaxation_energy_eV": 1.52, "mean_phonon_energy_meV": 64, "huang_rhys_factor": 23.5, "classical_barrier_to_nonradiative_capture_eV": 1.38, "emission_peak_if_radiative_eV": 2.89, "emission_width_at_300_K_eV": 0.8}}, "ground_state": {"method": "r²SCAN", "program": "our DFT code", "energy_above_hull_meV_per_atom": 0, "magnetic_order_without_4f_moments": "none"}, "notes_on_the_results": {"notes": ["At the level (0/−1) the hole is localised on a pair of O that were 2.69 Å apart. Its energy is taken from the orbital that it empties, in the distorted cell with that orbital filled, since r²SCAN would spread it out, and moves with the valence-band top from r²SCAN to HSE06. It isn't known whether the defect can turn positive, since no starting structure put a second hole into the first one's distortion.", "At a charge of −1, it has 5 O at 2.08 to 2.39 Å and 1 F at 2.44 Å, where Nd had 7 O at 2.35 to 2.60 Å and 1 F at 2.60 Å (of which 2 O are now 3.07 to 3.27 Å away), and lies 0.3 Å off the site. At a charge of 0 the defect has the localised hole. It is shared by two O, which close from 2.69 to 2.43 Å and hold 65% and 28% of its orbital.", "At a charge of 0 the defect can capture an electron from the conduction-band bottom, which frees 4.41 eV. The atoms then move, by 4.0 amu^½ Å in mass-weighted distance, and give 1.52 eV to phonons, so the emission peaks at 2.89 eV. Of that relaxation, 0.47 eV is the correction for the cell's size, mostly for the ions' polarisation beyond it. The motion and its forces are only those within the cell. By the forces that set off that motion, the phonons' mean energy is 64 meV, and so the Huang–Rhys factor is 24. That makes the band 0.74 eV wide at half its height in the cold, and 0.80 eV at 300 K. The two states' parabolas cross 1.4 eV up, which is the classical barrier to capture without light. Any error in HSE06's gap passes into these energies. Stiff modes rule the phonons' mean energy, so the Huang–Rhys factor is a lower bound. In our tests in GaN, this method's emission peaks were 0.15 to 0.9 eV too low.", "At a charge of +1 at least one starting structure didn't settle, or rearranged the whole cell, and is left out. At a charge of +1, r²SCAN's own state would be stable. It is left out, since this method can't put a further hole's energy on the same footing as the trapped first one's, so the defect may well turn positive.", "These further numbers aren't settled. A state at a charge of +1 isn't counted, since this method can't put a further, loosely held hole on the same footing as the trapped first one. If it is counted, then by r²SCAN's own states, at +1, 0 and −1, without the trapped one, (+1/0) lies 0.85 eV above the valence-band top.", "By this method a hole also traps itself in the perfect crystal, by 1.01 eV, so no more than the rest of its depth binds it to the defect.", "F₂ and O₂ are taken as no richer than at 1000 K and 1 bar, and all else is at 0 K. With the Fermi level less than 2.58 eV below the conduction-band bottom its energy is below zero, so it would form until it had pushed the Fermi level back.", "Only the nearest neighbours are listed, so longer bonds may be left out. HSE06 often makes so wide a gap too narrow, by a few tenths of an eV or, in the widest, by over 2 eV, so levels may lie further from one edge or both than is given, and one just inside the true gap may be missed. The edges' error also passes into the formation energies of charged states, and of those with a shallow or localised carrier."]}, "run_times": {"this_property": ["Our DFT code, r²SCAN single point (30 atoms, 24 k-points): 17 s on 4 vCPUs (AMD EPYC).", "Our DFT code, HSE06 single point with band energies (30 atoms, 24 k-points, bands at 1 k-point): 2.0 min on 16 vCPUs (AMD EPYC).", "Our DFT code, r²SCAN single point with band energies (30 atoms, 81 k-points, bands at 4 k-points): 13 s on 16 vCPUs (AMD EPYC).", "Our DFT code, r²SCAN DFPT Γ-point phonons, permittivity and Born charges with their ground state (30 atoms, 24 k-points): 16 min on 16 vCPUs (AMD EPYC).", "pydefect, finite-size charge corrections, 21 runs: 2 to 3 s each on 4 vCPUs (AMD EPYC), summing to 46 s.", "Its runs, timed or not, include those on the perfect crystal, and any on an element, but not those behind its hull of competing phases."]}}